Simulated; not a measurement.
{"formula": "TmCd", "space_group": "Pm-3m", "property": "the elastic constants, and the bulk, shear and Young's moduli", "method": {"name": "small strains, starting from the crystal as relaxed in rev-vdW-DF2", "program": "VASP 6.6.1", "run_in": "rev-vdW-DF2", "as_run": ["VASP strained the relaxed crystal, in rev-vdW-DF2."], "in_general": "The cell is strained slightly along each independent direction, its atoms are relaxed, and the elastic constants are read from the stresses, in the ground state's own method and magnetic order. The moduli are Hill's means for a dense polycrystal at 0 K. They say how a perfect crystal gives at first, and nothing of when it yields or breaks. Our DFT code, VASP or ABINIT gives the forces and stresses, and our own scripts fit the constants to them. Outside our DFT code they also relax the atoms, and they correct VASP's stress for its cutoff.", "caveats": ["Our PAW files hold the 4f electrons of Tm in the core, as those of a trivalent ion, so its 4f moments and levels are left out unless a method treats that shell by name."]}, "notes": ["VASP strained the relaxed crystal, in rev-vdW-DF2."], "caution": "Some of these results are doubtful; see the notes after them.", "values": {"bulk_modulus_in_GPa": 66, "shear_modulus_in_GPa": 29, "Young's_modulus_in_GPa": 76}, "structure": {"cell": {"a": 3.658}, "sites": [["Tm", "1a", 0, 0, 0], ["Cd", "1b", 0.5, 0.5, 0.5]], "relaxed_in": "rev-vdW-DF2", "starting_structure": "a measured one from the Crystallography Open Database"}, "notes_on_the_results": {"notes": ["Elastic constants in GPa (atoms relaxed under strains of about 2%): C₁₁ = 84.7, C₁₂ = 56.8, C₄₄ = 47.6.", "A polycrystal, by Hill's mean: bulk modulus 66.1 GPa, shear modulus 29.2 GPa, Young's modulus 76.4 GPa, Poisson's ratio 0.31. The crystal is so anisotropic that the mean is only a rough guide, since Reuss's and Voigt's bounds put the shear modulus between 24.2 and 34.2 GPa."]}, "run_times": {"this_calculation": ["The learned potential PET-OMat, finite-difference Hessian to precondition DFT's relaxation, 2 runs (2 atoms): 1 s each on 4 vCPUs (Intel Xeon).", "VASP, rev-vdW-DF2 relaxation in a fixed cell for the elastic constants, 2 runs (2 atoms, 22×22×22 k-mesh, 1 step): 4.3 to 4.5 min each on 16 vCPUs (AMD EPYC).", "Together these used 2.3 vCPU-hours."]}}